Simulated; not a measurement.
{"formula": "LiSr2CuP2", "space_group": "P-6m2", "property": "Bader charges", "method": {"name": "r²SCAN, with Bader's analysis of the density", "program": "our DFT code", "known_error": "In our tests on over 100 crystals, our DFT code's and VASP's mean charges of an element differed by 0.01 e in the median, and by about 0.3 e at most, in perchlorates, where our DFT code's match a calculation with all the electrons."}, "notes": ["Sites are numbered by element in the order of the structure's list, and are given only where an element's atoms differ by 0.05 e or more.", "A Bader charge is not an oxidation state: in a salt it's usually smaller, and in an alloy it also counts how the atoms share the space.", "Our own script averages the atoms' charges, and gives any maximum of the density on a bond between two like atoms of a non-metal or metalloid to those atoms."], "values": {"mean_charges_e": {"Li": 0.84, "Sr": 1.41, "Cu": -0.04, "P": -1.81}, "charges_of_unlike_sites_e": {"P1": -1.41, "P2": -2.21}, "mean_basin_volumes_Å3": {"Li": 3.6, "Sr": 19.1, "Cu": 17.4, "P": 34.4}}, "structure": {"cell": {"a": 4.221, "c": 8.291}, "sites": [["Li", "1a", 0, 0, 0], ["Sr", "2h", "1/3", "2/3", 0.2496], ["Cu", "1f", "2/3", "1/3", 0.5], ["P", "1b", 0, 0, 0.5], ["P", "1e", "2/3", "1/3", 0]], "relaxed_in": "r²SCAN", "starting_structure": "a calculated one from the Open Quantum Materials Database"}, "ground_state": {"method": "r²SCAN", "program": "our DFT code", "energy_above_hull_meV_per_atom": 20, "magnetic_order": "none"}, "notes_on_the_results": {"notes": ["The remaining notes are on the crystal's structure and ground state.", "At its size, the gap in r²SCAN is typically 20 to 40% too narrow, by our tests, and can be under half the real one."]}, "run_times": {"this_property": ["Our DFT code, r²SCAN single point with Bader charges (6 atoms, 405 k-points): 7 s on 4 vCPUs (Intel Xeon)."]}}